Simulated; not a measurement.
{"material": "amorphous SiO₂/largely crystalline HfO₂ with an oxide layer of Ta, at 3.6×10¹⁴ cations/cm²", "family": "thinner and thicker dipole layers between amorphous silica and largely crystalline hafnia", "design": {"dopant": "Ta", "codopant": null, "share": 50, "cations": 4}, "added_cations_1e14_per_cm2": {"Ta": 3.63}, "method": "Learned potentials made this structure. NEP89 quenched the two films, and PET-MAD relaxed them, and then, with every mass set to 25 u, melted the middle of the stack at 5000 K, held it at 3200 K for 4.5 ps, cooled it to 1400 K in 9 ps and then to 100 K, and relaxed it. r²SCAN at 500 eV (PAW, Γ point, dipole correction) then relaxed it for up to 12 steps, towards 0.12 eV/Å. Atoms tagged 0 stayed where the potentials put them, and those tagged 2 moved as one body. The undoped stacks' and crystalline oxides' values were calculated beforehand in the DFT code, with the same PAW files. A threshold shift is the vacuum step of a blank, which is the same stack with a layer of HfO₂, less this stack's. The blank's layer has as many cations as this one. What HSE06 adds to the blank is taken from a blank with eight. No cell was tested for whether bonds still join the silica to the hafnia.", "check_against_measurements": "At this dose the method failed its check. With La, Al and Y, mean shifts from the blank were 0.165 V off, where predicting no shift gives 0.166, though the three came out in the measured order. From the stack with no layer, which wasn't the check's zero, they were 0.05 V off. The measured values were interpolated or scaled from other doses, and the other elements and quantities are unchecked at this one. Measured with Ta alone, in other stacks: about +0.1 V from a cap of unknown dose (Sato et al., VLSI Symposium 2008).", "limits": "There is no silicon channel, gate metal or fixed charge, and the layer was put at the interface by hand. The potentials have no explicit long-range electrostatics. PET-MAD's energies favour large dipoles more than r²SCAN's do, so it probably exaggerates differences between layers. The slab's free faces can set its gap. The melt's height is fixed by an assumed volume for each oxide, which the added thickness mostly repeats.", "note": "This is one small glass. Its step scatters from glass to glass by 0.6 to 1.2 V, depending on the layer, so only the mean of many is a prediction. A state's shares are as the DFT code divides it among the atoms, and another division would give other shares.", "zero_of_the_shifts": "The blank only adds HfO₂ to HfO₂, which should shift nothing, yet its vacuum step lies 0.21 ± 0.05 V from that of the stack with no layer, for an unknown cause. So the zero of these shifts is unsure by about that much, and those from the blank were mostly more negative than the measured ones.", "threshold_shift_of_all_cells_V": {"mean": -0.264, "standard_error": 0.068, "cells": 128, "mean_from_the_stack_with_no_layer": -0.051}, "r2SCAN": {"vacuum_step_hafnia_less_silica_eV": -1.182, "slab_gap_eV": 4.018, "highest_filled_state_shares": {"O": 0.96, "Si": 0.02, "Hf": 0.02, "Ta": 0.01}, "lowest_empty_state_shares": {"O": 0.33, "Si": 0.0, "Hf": 0.1, "Ta": 0.57}, "threshold_shift_V": 0.497, "largest_force_left_eV_per_angstrom": 0.043, "dopants": {"Ta": {"effective_coordination_number": 5.41, "oxygen_bond_angstrom": 1.963, "share_of_its_oxygens_on_Si": 0.57, "share_of_its_oxygens_on_Hf": 0.38}}, "Si_O_Si_bridges": 38, "oxygens_on_one_Si": 19, "O_O_bonds": 0}, "structure_from_the_learned_potentials": {"cell_angstrom": [10.5, 10.5, 28.0], "elements": "O O O Si O Si Si Si O O O O O O Si O Si Si O O O O O O Si O Si O O Si Si Si O Si O O O Si Si O O O O O O O O Si O O O Si O Si O O O O O O Si O Si O Si O Si O Si O Si O O O O O O O Hf O O O O O O Hf Hf Hf O Hf O Hf O O Hf O O O O O O O O O O Hf O O Hf O O O O Hf O Hf Hf O O O O Hf O Hf O O Hf O O O Hf Hf O O Hf Hf Hf Hf O Hf Hf O O Hf Ta O O O O Ta O Ta O Ta O O O O", "tags": "10100011111111100111100011000101010111110011101110101110000000100111000011211211212212221111122212121121122211221111222221211221111121222221222111111111111111", "positions_angstrom": [[4.9, 0.352, 12.167], [4.009, 0.845, 5.662], [7.924, 8.952, 17.032], [4.506, 9.771, 5.777], [3.148, 3.468, 6.13], [2.521, 4.906, 6.726], [3.543, 5.035, 9.691], [8.342, 3.081, 8.884], [4.645, 3.562, 13.247], [0.222, 5.746, 11.931], [7.24, 2.709, 12.544], [9.502, 8.79, 12.659], [2.121, 5.352, 10.356], [9.128, 9.132, 10.111], [3.549, 4.49, 14.064], [4.399, 2.02, 8.022], [7.486, 9.611, 5.969], [5.348, 2.665, 9.165], [1.892, 4.189, 13.852], [5.991, 1.578, 10.175], [7.23, 10.035, 11.659], [7.993, 0.663, 5.827], [10.472, 0.589, 6.212], [8.596, 8.468, 5.554], [5.934, 0.17, 10.938], [7.071, 6.969, 11.121], [9.773, 7.464, 6.11], [3.448, 8.718, 5.066], [9.188, 4.302, 8.24], [8.105, 9.531, 15.516], [3.411, 1.947, 6.725], [9.732, 7.62, 13.754], [0.634, 7.739, 5.221], [8.741, 2.426, 11.956], [2.069, 1.305, 7.383], [1.07, 0.941, 15.858], [2.167, 7.56, 12.03], [8.839, 9.817, 11.558], [1.306, 6.59, 11.065], [6.733, 3.364, 8.62], [2.666, 6.396, 6.018], [0.243, 10.16, 8.607], [9.298, 0.869, 11.873], [4.332, 3.642, 9.967], [9.768, 3.318, 12.861], [9.349, 5.873, 6.037], [5.541, 9.633, 9.778], [2.224, 10.407, 15.554], [0.73, 7.612, 9.927], [8.902, 1.745, 8.106], [9.878, 4.584, 15.442], [9.834, 4.478, 6.751], [4.519, 6.085, 10.459], [6.151, 3.075, 13.72], [8.705, 2.971, 10.435], [1.863, 9.152, 6.906], [10.144, 7.732, 7.687], [6.03, 9.548, 5.196], [9.42, 3.087, 5.946], [0.948, 4.583, 6.9], [9.185, 1.55, 6.505], [3.348, 5.159, 8.083], [5.872, 6.858, 10.204], [7.209, 9.273, 7.531], [2.166, 7.961, 5.792], [5.958, 1.648, 14.443], [10.306, 8.636, 9.079], [8.795, 6.268, 13.633], [1.078, 0.036, 7.268], [4.611, 9.432, 7.375], [5.838, 8.989, 8.329], [5.655, 7.423, 8.718], [8.622, 2.74, 17.149], [0.357, 6.073, 17.424], [1.661, 4.279, 22.882], [5.799, 2.362, 17.352], [5.801, 7.749, 19.226], [4.1, 0.77, 22.932], [9.96, 1.033, 17.114], [6.744, 4.233, 14.691], [1.696, 2.532, 20.925], [8.282, 0.647, 18.582], [1.66, 0.778, 22.878], [6.913, 7.773, 22.882], [0.565, 0.895, 19.117], [5.538, 4.273, 21.408], [0.29, 4.275, 21.406], [8.206, 6.022, 22.506], [0.512, 4.3, 19.27], [7.273, 2.456, 18.743], [8.857, 0.416, 15.567], [1.834, 6.108, 18.853], [5.445, 5.855, 17.493], [4.103, 4.272, 22.932], [5.538, 0.771, 21.409], [9.351, 0.774, 22.934], [3.07, 0.659, 19.203], [1.698, 9.523, 20.924], [3.164, 7.287, 15.76], [9.354, 4.274, 22.932], [9.107, 8.231, 15.157], [0.537, 7.799, 19.305], [9.669, 2.526, 21.116], [8.395, 4.364, 18.929], [1.793, 9.283, 14.505], [8.204, 9.521, 22.508], [9.674, 9.527, 21.118], [4.421, 2.521, 21.119], [6.993, 9.474, 18.79], [3.008, 7.694, 18.498], [6.948, 6.024, 20.923], [9.672, 6.024, 21.113], [0.122, 9.484, 17.463], [4.548, 3.994, 17.428], [5.453, 9.536, 17.308], [7.465, 5.971, 15.17], [8.203, 2.523, 22.509], [4.423, 9.52, 21.116], [6.949, 9.518, 20.925], [6.913, 4.276, 22.879], [1.662, 7.772, 22.876], [4.408, 0.751, 17.725], [1.699, 6.02, 20.92], [9.622, 7.752, 17.65], [8.276, 6.017, 17.047], [4.423, 6.021, 21.116], [0.287, 0.777, 21.409], [5.809, 0.722, 19.292], [3.247, 2.37, 17.359], [5.86, 4.174, 19.271], [1.752, 9.535, 18.764], [1.888, 2.548, 18.826], [9.354, 7.772, 22.928], [8.331, 7.706, 19.123], [0.29, 7.773, 21.404], [5.541, 7.771, 21.409], [2.954, 6.021, 22.504], [2.953, 2.523, 22.507], [4.103, 7.771, 22.932], [6.997, 5.993, 18.844], [2.954, 9.52, 22.506], [6.946, 2.522, 20.926], [6.91, 0.772, 22.879], [4.649, 7.652, 16.957], [5.188, 10.448, 13.993], [3.034, 4.489, 18.702], [3.726, 0.516, 15.105], [6.796, 9.613, 14.576], [3.648, 5.988, 13.518], [2.767, 7.674, 13.886], [0.66, 6.91, 14.143], [9.77, 4.311, 17.49], [3.899, 4.372, 15.625], [0.117, 4.808, 13.667], [0.547, 2.882, 17.316], [6.071, 7.233, 15.487], [4.292, 8.763, 13.682], [2.818, 9.872, 17.019]]}, "structure_after_r2SCAN": {"cell_angstrom": [10.5, 10.5, 28.0], "elements": "O O O Si O Si Si Si O O O O O O Si O Si Si O O O O O O Si O Si O O Si Si Si O Si O O O Si Si O O O O O O O O Si O O O Si O Si O O O O O O Si O Si O Si O Si O Si O Si O O O O O O O Hf O O O O O O Hf Hf Hf O Hf O Hf O O Hf O O O O O O O O O O Hf O O Hf O O O O Hf O Hf Hf O O O O Hf O Hf O O Hf O O O Hf Hf O O Hf Hf Hf Hf O Hf Hf O O Hf Ta O O O O Ta O Ta O Ta O O O O", "tags": "10100011111111100111100011000101010111110011101110101110000000100111000011211211212212221111122212121121122211221111222221211221111121222221222111111111111111", "positions_angstrom": [[4.779, 0.286, 12.122], [4.009, 0.845, 5.662], [7.749, 8.846, 16.963], [4.506, 9.771, 5.777], [3.148, 3.468, 6.13], [2.521, 4.906, 6.726], [3.52, 5.032, 9.691], [8.326, 3.081, 8.867], [4.514, 3.469, 13.16], [0.128, 5.675, 11.862], [7.129, 2.632, 12.501], [9.4, 8.749, 12.628], [2.077, 5.313, 10.323], [9.072, 9.125, 10.074], [3.418, 4.397, 13.979], [4.399, 2.02, 8.022], [7.486, 9.611, 5.969], [5.339, 2.668, 9.164], [1.764, 4.117, 13.772], [5.95, 1.573, 10.181], [7.156, 10.025, 11.646], [7.993, 0.663, 5.827], [10.472, 0.589, 6.212], [8.596, 8.468, 5.554], [5.862, 0.16, 10.931], [6.964, 7.075, 11.196], [9.773, 7.464, 6.11], [3.448, 8.718, 5.066], [9.188, 4.302, 8.24], [7.938, 9.411, 15.448], [3.411, 1.947, 6.725], [9.607, 7.539, 13.682], [0.634, 7.739, 5.221], [8.636, 2.373, 11.925], [2.069, 1.305, 7.383], [0.9, 0.826, 15.81], [2.078, 7.489, 12.0], [8.758, 9.787, 11.528], [1.225, 6.526, 11.027], [6.72, 3.347, 8.59], [2.666, 6.396, 6.018], [0.243, 10.16, 8.607], [9.226, 0.836, 11.832], [4.335, 3.657, 9.963], [9.651, 3.253, 12.84], [9.349, 5.873, 6.037], [5.497, 9.633, 9.758], [2.069, 10.318, 15.48], [0.675, 7.59, 9.919], [8.902, 1.745, 8.106], [9.703, 4.516, 15.375], [9.834, 4.478, 6.751], [4.465, 6.108, 10.452], [6.018, 2.998, 13.66], [8.637, 2.967, 10.425], [1.863, 9.152, 6.906], [10.144, 7.732, 7.687], [6.03, 9.548, 5.196], [9.42, 3.087, 5.946], [0.948, 4.583, 6.9], [9.185, 1.55, 6.505], [3.348, 5.159, 8.083], [5.813, 6.896, 10.228], [7.209, 9.273, 7.531], [2.166, 7.961, 5.792], [5.825, 1.581, 14.403], [10.28, 8.637, 9.074], [8.692, 6.178, 13.526], [1.078, 0.036, 7.268], [4.611, 9.432, 7.375], [5.838, 8.989, 8.329], [5.655, 7.423, 8.718], [8.431, 2.613, 17.072], [0.165, 5.959, 17.348], [1.448, 4.151, 22.794], [5.605, 2.244, 17.269], [5.585, 7.636, 19.117], [3.886, 0.642, 22.844], [9.78, 0.922, 17.038], [6.598, 4.178, 14.609], [1.483, 2.404, 20.838], [8.08, 0.532, 18.51], [1.446, 0.651, 22.791], [6.699, 7.646, 22.795], [0.355, 0.781, 19.02], [5.324, 4.145, 21.321], [0.076, 4.148, 21.319], [7.992, 5.894, 22.419], [0.285, 4.183, 19.183], [7.069, 2.338, 18.657], [8.708, 0.285, 15.481], [1.632, 5.993, 18.771], [5.23, 5.733, 17.427], [3.889, 4.144, 22.845], [5.324, 0.643, 21.322], [9.137, 0.647, 22.847], [2.863, 0.527, 19.118], [1.485, 9.396, 20.837], [2.989, 7.154, 15.716], [9.14, 4.146, 22.845], [8.917, 8.093, 15.086], [0.328, 7.672, 19.226], [9.456, 2.399, 21.029], [8.181, 4.248, 18.847], [1.654, 9.206, 14.413], [7.99, 9.394, 22.42], [9.46, 9.399, 21.031], [4.207, 2.394, 21.032], [6.8, 9.368, 18.706], [2.802, 7.579, 18.429], [6.734, 5.896, 20.836], [9.458, 5.896, 21.026], [-0.071, 9.357, 17.391], [4.348, 3.872, 17.356], [5.279, 9.438, 17.21], [7.337, 5.911, 15.075], [7.989, 2.396, 22.422], [4.209, 9.393, 21.029], [6.735, 9.39, 20.838], [6.699, 4.148, 22.792], [1.448, 7.645, 22.788], [4.21, 0.635, 17.641], [1.485, 5.893, 20.833], [9.426, 7.628, 17.592], [8.079, 5.902, 16.978], [4.209, 5.894, 21.029], [0.073, 0.65, 21.322], [5.604, 0.603, 19.21], [3.053, 2.255, 17.296], [5.651, 4.044, 19.188], [1.56, 9.403, 18.676], [1.681, 2.429, 18.737], [9.14, 7.644, 22.841], [8.118, 7.582, 19.053], [0.076, 7.645, 21.317], [5.327, 7.643, 21.322], [2.74, 5.893, 22.417], [2.739, 2.395, 22.42], [3.889, 7.643, 22.845], [6.79, 5.875, 18.757], [2.74, 9.392, 22.419], [6.732, 2.394, 20.839], [6.696, 0.645, 22.792], [4.48, 7.546, 16.902], [5.047, 10.382, 13.951], [2.812, 4.372, 18.61], [3.572, 0.449, 15.065], [6.643, 9.513, 14.503], [3.544, 5.901, 13.457], [2.648, 7.586, 13.854], [0.533, 6.84, 14.096], [9.57, 4.196, 17.417], [3.744, 4.237, 15.539], [-0.01, 4.75, 13.613], [0.36, 2.78, 17.222], [5.928, 7.13, 15.451], [4.16, 8.692, 13.671], [2.635, 9.738, 16.935]]}, "run_times": ["melt and quench of 2 cells with the learned potential PET-MAD, 64 runs (158 atoms): 1,997 to 5,531 s each on 4 vCPUs (AMD EPYC, Intel Xeon).", "r²SCAN relaxation, 128 runs (158 atoms): 118 to 1,079 s each on 16 vCPUs (AMD EPYC, Intel Xeon).", "HSE06 single point, 4 runs (158 atoms): 459 to 984 s each on 16 vCPUs (AMD EPYC, Intel Xeon)."]}